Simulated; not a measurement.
{"formula": "PbBi6Te10", "space_group": "R-3m", "property": "Bader charges", "method": {"name": "r²SCAN+rVV10, with Bader's analysis of the density", "program": "our DFT code", "known_error": "In our tests on over 100 crystals, our DFT code's and VASP's mean charges of an element differed by 0.01 e in the median, and by about 0.3 e at most, in perchlorates, where our DFT code's match a calculation with all the electrons."}, "notes": ["Sites are numbered by element in the order of the structure's list, and are given only where an element's atoms differ by 0.05 e or more.", "A Bader charge is not an oxidation state: in a salt it's usually smaller, and in an alloy it also counts how the atoms share the space.", "Our own script averages the atoms' charges, and gives any maximum of the density on a bond between two like atoms of a non-metal or metalloid to those atoms.", "The values leave out spin–orbit coupling.", "The remaining notes are on the crystal's structure and ground state.", "The ground state's band edges weren't searched for again with spin–orbit coupling, so its gap with that may be too wide. The ground state's two gaps alone don't show whether spin–orbit coupling has inverted the bands.", "Without spin–orbit coupling, the gap in r²SCAN+rVV10 of a compound of Pb, Bi or Po can be far wider than the real one, as it is in PbTe and Bi₂Te₃.", "With spin–orbit coupling a gap in r²SCAN+rVV10 is usually too narrow, unless the bands are inverted, so it needn't be nearer the real one than the gap without."], "structure": {"cell": {"a": 4.415, "c": 105.404}, "sites": [["Pb", "3a", 0, 0, 0], ["Bi", "6c", 0, 0, 0.2353], ["Bi", "6c", 0, 0, 0.2954], ["Bi", "6c", 0, 0, 0.47], ["Te", "6c", 0, 0, 0.054], ["Te", "6c", 0, 0, 0.1173], ["Te", "6c", 0, 0, 0.1806], ["Te", "6c", 0, 0, 0.3519], ["Te", "6c", 0, 0, 0.4153]], "relaxed_in": "r²SCAN+rVV10", "starting_structure": "a calculated one from the Materials Project"}, "values": {"mean_charges_e": {"Pb": 0.74, "Bi": 0.78, "Te": -0.54}, "charges_of_unlike_sites_e": {"Te1": -0.44, "Te2": -0.67, "Te3": -0.44, "Te4": -0.71, "Te5": -0.44}, "mean_basin_volumes_Å3": {"Pb": 27.2, "Bi": 27.4, "Te": 40.2}}, "ground_state": {"method": "r²SCAN+rVV10", "program": "our DFT code", "energy_above_hull_meV_per_atom": 0, "magnetic_order": "none"}, "run_times": {"this_property": ["Our DFT code, r²SCAN+rVV10 single point with Bader charges (17 atoms, 100 k-points): 23 s on 16 vCPUs (AMD EPYC)."]}}